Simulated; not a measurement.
{"formula": "MgSnTe2", "space_group": "R-3m", "property": "Bader charges", "method": {"name": "r²SCAN+rVV10, with Bader's analysis of the density", "program": "our DFT code", "known_error": "In our tests on over 100 crystals, our DFT code's and VASP's mean charges of an element differed by 0.01 e in the median, and by about 0.3 e at most, in perchlorates, where our DFT code's match a calculation with all the electrons."}, "notes": ["A Bader charge is not an oxidation state: in a salt it's usually smaller, and in an alloy it also counts how the atoms share the space.", "Our own script averages the atoms' charges, and gives any maximum of the density on a bond between two like atoms of a non-metal or metalloid to those atoms.", "Electrons between the atoms, as in an electride, count as an atom's unless the density has a maximum there.", "The values leave out spin–orbit coupling."], "caution": "The crystal's structure or ground state is in some doubt; see the notes after the results.", "values": {"mean_charges_e": {"Mg": 1.62, "Sn": 0.76, "Te": -1.19}, "mean_basin_volumes_Å3": {"Mg": 7.1, "Sn": 25.1, "Te": 42.2}}, "structure": {"cell": {"a": 4.354, "c": 21.33}, "sites": [["Mg", "3a", 0, 0, 0], ["Sn", "3b", 0, 0, 0.5], ["Te", "6c", 0, 0, 0.2569]], "relaxed_in": "r²SCAN+rVV10", "starting_structure": "a calculated one from the Alexandria database"}, "ground_state": {"method": "r²SCAN+rVV10", "program": "our DFT code", "energy_above_hull_meV_per_atom": 54, "magnetic_order": "none"}, "notes_on_the_results": {"notes": ["The remaining notes are on the crystal's structure and ground state.", "The ground state's bands, in r²SCAN+rVV10, touch or overlap only slightly, and that functional can close a real gap."]}, "run_times": {"this_property": ["Our DFT code, r²SCAN+rVV10 single point with Bader charges (4 atoms, 2,048 k-points): 21 s on 4 vCPUs (AMD EPYC)."]}}